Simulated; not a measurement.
{"formula": "La2SnO5", "space_group": "Pnma", "property": "orbital make-up of the electronic states", "method": {"name": "r²SCAN, with Löwdin's projections of the states", "program": "our DFT code", "known_error": "In our tests on 61 crystals, our DFT code and VASP agreed within 0.05 eV on a centre and 1 point on a share nine times in ten, but another choice of orbitals often changes a share by 10 to 60% of itself, and typically moves a centre by 0.1 eV, or by 0.3 for an early metal's d and 0.7 for a metal's p."}, "notes": ["Our DFT code projects the states on free atoms' orbitals, made orthogonal by Löwdin's method, and our own script averages over energy, so counts and shares are approximate.", "A shell's centre is the mean energy of the middle 80% of its filled states, over all its element's atoms, and its marks are the means around their 10% and 90% points. Its count includes its share of the bonds, so a formally empty shell has one too.", "What a shell has below the lowest energy that is counted, as in the 2s bands of N, O and F, is left out, so its count can be short.", "Energies are from the valence-band top, and states are counted down to −12 eV, or −17 for Sn 5s. A shell may have gaps between its marks, so its centre is a mean and needn't be a level. Weight in a distant band can pull a mark far out, and the centre too.", "The shares of the highest filled and the lowest empty state are means over any states that are degenerate with them. Those within 0.3 eV can differ, since a flatter band nearby can outweigh that state.", "The rest of the states lies in shells that aren't named, such as most elements' outer s, or in no orbital, as between the atoms. At the lowest empty state it is so large that the named shells are a poor description. Most metals' empty p shells aren't projected on, so their neighbours' counts and shares take in part of that weight.", "The d shell of La is wide enough to take in part of the neighbours' states, so its weight in the filled states can be too high.", "The f shell of La is empty in the free atom, so its count is mixed in from other states, and its weight in the filled states depends much on the projection.", "These states are calculated without spin–orbit coupling, which would split Sn 5p.", "The remaining notes are on the crystal's structure and ground state.", "The gap in r²SCAN is typically 20 to 30% too narrow, by our tests."], "structure": {"cell": {"a": 7.729, "b": 3.896, "c": 16.436}, "sites": [["La", "4c", 0.1204, 0.25, 0.0824], ["La", "4c", 0.1321, 0.25, 0.7445], ["Sn", "4c", 0.1185, 0.25, 0.4286], ["O", "4c", 0.2828, 0.25, 0.3295], ["O", "4c", 0.3448, 0.25, 0.4959], ["O", "4c", 0.3914, 0.25, 0.6719], ["O", "4c", 0.4137, 0.25, 0.9662], ["O", "4c", 0.4122, 0.25, 0.15]], "relaxed_in": "r²SCAN", "starting_structure": "a calculated one from the Alexandria database"}, "values": {"filled_shells": {"La 5d": {"electrons_per_atom": 1.1, "centre_eV": -1.83, "lower_mark_eV": -3.2, "upper_mark_eV": -0.7}, "La 4f": {"electrons_per_atom": 0.2, "centre_eV": -0.86, "lower_mark_eV": -2.4, "upper_mark_eV": -0.2}, "Sn 5s": {"electrons_per_atom": 0.7, "centre_eV": -5.83, "lower_mark_eV": -7.6, "upper_mark_eV": -4.1}, "Sn 5p": {"electrons_per_atom": 0.9, "centre_eV": -3.16, "lower_mark_eV": -4.4, "upper_mark_eV": -1.8}, "O 2p": {"electrons_per_atom": 4.9, "centre_eV": -1.43, "lower_mark_eV": -3.6, "upper_mark_eV": -0.3}}, "shares_within_0.3_eV_of_the_valence_band_top_percent": {"O 2p": 91, "La 4f": 3, "La 5d": 2, "the rest": 4}, "shares_within_0.3_eV_of_the_conduction_band_bottom_percent": {"Sn 5s": 35, "O 2p": 19, "La 5d": 5, "La 4f": 2, "Sn 5p": 1, "the rest": 37}, "shares_of_the_highest_filled_state_percent": {"O 2p": 91, "La 4f": 4, "La 5d": 1, "the rest": 4}, "shares_of_the_lowest_empty_state_percent": {"Sn 5s": 34, "O 2p": 16, "La 5d": 5, "La 4f": 1, "Sn 5p": 1, "the rest": 42}}, "ground_state": {"method": "r²SCAN", "program": "our DFT code", "energy_above_hull_meV_per_atom": 54, "magnetic_order": "none"}, "run_times": {"this_property": ["Our DFT code, r²SCAN single point with density of states (32 atoms, 84 k-points, 392-point k-mesh for the density of states): 64 s on 16 vCPUs (AMD EPYC)."]}}